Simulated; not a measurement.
{"formula": "Cs3Bi2Br9", "space_group": "P-3m1", "property": "relaxed structure and formation energy", "method": {"name": "r²SCAN+rVV10", "program": "dft"}, "notes": ["The values with spin–orbit coupling rest on a further run, with no atom moved. All the others leave it out. In our tests on four compounds of Pb, formation energies lay 0.12 eV per atom below measured enthalpies on average without the coupling, and 0.03 below with it.", "The hull is built from a list of measured and predicted phases of these elements, in the same method. Most of those were relaxed by a learned potential and then loosely by DFT, which in a few left the potential's cell as it was.", "Without spin–orbit coupling, which lowers free atoms of Tl, Pb, Bi and Po, the cohesive energy is too high.", "A label such as Cs1 counts that element's sites, in the structure's order.", "The formation energy is relative to bcc Cs, rhombohedral Bi and solid Br₂.", "Without spin–orbit coupling, the gap in r²SCAN+rVV10 of a compound of Pb, Bi or Po can be far wider than the real one, as it is in PbTe and Bi₂Te₃.", "With spin–orbit coupling a gap in r²SCAN+rVV10 is usually too narrow, so it needn't be nearer the real one than the gap without."], "structure": {"cell": {"a": 7.896, "c": 9.795}, "sites": [["Cs", "1a", 0, 0, 0], ["Cs", "2d", "1/3", "2/3", 0.3359], ["Bi", "2d", "1/3", "2/3", 0.8067], ["Br", "3e", 0.5, 0, 0], ["Br", "6i", 0.1638, 0.8362, 0.6591]], "relaxed_in": "r²SCAN+rVV10", "before_relaxation": {"source": "a calculated one from the Materials Project", "space_group": "C2/c", "cell": {"a": 14.166, "b": 8.206, "c": 20.254, "beta": 90.82}, "sites": [["Cs", "4a", 0, 0, 0], ["Cs", "8f", 0.1654, 0.4917, 0.3323], ["Bi", "8f", 0.1685, 0.4947, 0.0928], ["Br", "4b", 0, 0.5, 0], ["Br", "4c", 0.25, 0.25, 0], ["Br", "4d", 0.25, 0.25, 0.5], ["Br", "8f", 0.0852, 0.249, 0.1642], ["Br", "8f", 0.0862, 0.263, 0.6665], ["Br", "8f", 0.1695, 0.0198, 0.8302]]}}, "values": {"formation_energy_eV_per_atom": -1.423, "energy_above_hull_meV_per_atom": 0, "cohesive_energy_eV_per_atom": 2.91, "band_gap_eV": 2.76, "gap_is_direct": false, "least_direct_gap_eV": 2.78, "density_g_per_cm3": 4.82, "volume_Å3_per_atom": 37.77, "magnetic_order": "none", "formation_energy_with_spin_orbit_eV_per_atom": -1.372, "band_gap_with_spin_orbit_eV": 1.91, "least_direct_gap_with_spin_orbit_eV": 2.07, "dimensions_of_bonding": 3, "is_polar": false, "nearest_neighbours_Å": {"Bi–Br": 2.73, "Cs–Br": 3.92}, "neighbours": {"Cs1": "12 Br (6 at 3.95 and 6 at 4.02 Å) [CsBr₁₂ cuboctahedron]", "Cs2": "12 Br (3 at 3.92, 6 at 3.95 and 3 at 4.00 Å) [CsBr₁₂ cuboctahedron]", "Bi": "6 Br (3 at 2.73 and 3 at 2.96 Å) [BiBr₆ octahedron, angles 84 to 95°]", "Br1": "2 Bi at 2.96 Å (180° apart) and 4 Cs (2 at 3.95 and 2 at 4.00 Å)", "Br2": "1 Bi at 2.73 Å and 4 Cs (1 at 3.92, 2 at 3.95 and 1 at 4.02 Å)"}, "lowest_mixture_of_other_formulas": [{"formula": "Cs3BiBr6", "space_group": "P4_2/m", "share_of_atoms": 0.571, "formation_energy_eV_per_atom": -1.632, "structure_is_from": "OQMD"}, {"formula": "CsBi2Br7", "space_group": "P-1", "share_of_atoms": 0.429, "formation_energy_eV_per_atom": -1.1, "structure_is_from": "the Materials Project"}], "energy_above_that_mixture_meV_per_atom": -19}, "measured": ["Measured at an unlisted temperature: a = 7.972 Å and c = 9.867 Å (Lazarini, Acta Crystallographica B 33, 2961, 1977; COD 2106376). The relaxed volume is 2.6% smaller. In the measured cell, the relaxed fractional coordinates put every atom within 0.06 Å of its measured place.", "The measured optical gap is 2.58 eV, from a Tauc plot, at room temperature, by diffuse reflectance, on a powder, taken here to be of the form with space group P-3m1 (Krajewska et al., Chemical Science, 2021).", "Another published value of the optical gap is 2.84 eV, at the exciton peak, at room temperature, by spectroscopic ellipsometry, on a single crystal, taken here to be of the form with space group P-3m1 (Valastro et al., Advanced Optical Materials, 2024).", "The measured highest Raman-active phonon that isn't an LO mode is 191 cm⁻¹, at room temperature, by Raman scattering, on a powder (Samanta et al., arXiv:2302.00226, 2023).", "Measured: band gap 2.5 eV.", "Measured: band gap 2.56 eV (undoped).", "Measured: density 4.65 g/cm³.", "Measured: optical gap 2.66 eV (powder, diffuse reflectance).", "Measured: optical gap 2.6 eV (trigonal layered perovskite derivative, powder, UV-vis diffuse reflectance).", "Measured: volume 38.79 Å³/atom (diffraction)."], "notes_on_the_results": {"notes": ["DFT reaches this structure both by itself and after a learned potential has taken the relaxation's first steps. No distortion of lower symmetry was looked for, except any that an order of spins or orbitals brings, so the crystal may be unstable against one.", "The crystal's relaxation began in space group C2/c with 28 atoms in the primitive cell, and ended within 0.03 Å of the higher symmetry of space group P-3m1.", "Through its 6 Br, Bi shares corners with 3 Bi (Bi–Br–Bi 180°). That count leaves out Cs.", "Another structure of this formula, one built by analogy with a form of Cs₃Bi₂I₉, in space group P6_3/mmc, lies 4 meV per atom below the crystal, which counts as a tie, and its volume is about 2% smaller.", "The relaxed crystal is itself among the listed phases, one from the Materials Project, and the Materials Project or the COD lists a sample in its space group.", "No moments survive from a start with parallel spins.", "The band gap is indirect, from a point near k = (0.11, 0.11, 0) to Γ. At their nearest, the two edges' k-points lie 0.18 Å⁻¹ apart. The least direct gap lies at Γ. Here k is in the reciprocal axes of the conventional cell."], "on_the_method": {"known_error": "On compounds with a large volume per atom in our tests, it missed measured formation enthalpies by 0.06 eV per atom and volumes by 1.7% on average. Its competing phases and elements may have used any of our builds. Put on one zero, their energies agreed within 0.13 meV per atom in nine of ten, but about one magnetic run in fifty ended in another state."}}, "run_times": {"relaxation_and_ground_state": ["The learned potential PET-MAD, first guess at the structure, which DFT may not use (28 atoms): 18 s on 4 vCPUs (AMD EPYC).", "r²SCAN+rVV10 single point, 2 runs (28 atoms, 9 k-points, spin-polarised): 13 s each on 16 vCPUs (AMD EPYC).", "r²SCAN+rVV10 single point, 2 runs (14 atoms, 18 k-points): 8 s and 17 s (spin-polarised) on 4 vCPUs (AMD EPYC).", "r²SCAN+rVV10 relaxation, 4 runs: from 9 s (14 atoms, 100 k-points, 2 steps) to 24 s (28 atoms, 50 k-points, 2 steps) on 16 vCPUs (AMD EPYC), summing to 70 s.", "r²SCAN+rVV10 relaxation (14 atoms, 18 k-points, 2 steps): 14 s on 4 vCPUs (AMD EPYC).", "r²SCAN+rVV10 single point with band energies (14 atoms, 18 k-points, bands at 45 k-points): 9 s on 16 vCPUs (AMD EPYC).", "r²SCAN+rVV10 single point with band energies (14 atoms, 18 k-points, bands at 15 k-points): 19 s on 4 vCPUs (AMD EPYC).", "r²SCAN+rVV10+SOC single point with band energies, 2 runs (14 atoms, 18 k-points): 12 s (with a search for the band edges over many further k-points) and 14 s (bands at 11 k-points) on 16 vCPUs (AMD EPYC).", "Together these used 40 vCPU-minutes."]}}